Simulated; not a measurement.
{"formula": "BaSc2Se4", "space_group": "Pnma", "property": "orbital make-up of the electronic states", "method": {"name": "r²SCAN+rVV10, with Löwdin's projections of the states", "program": "our DFT code", "known_error": "In our tests on 61 crystals, our DFT code and VASP agreed within 0.05 eV on a centre and 1 point on a share nine times in ten, but another choice of orbitals often changes a share by 10 to 60% of itself, and typically moves a centre by 0.1 eV, or by 0.3 for an early metal's d and 0.7 for a metal's p."}, "notes": ["Our DFT code projects the states on free atoms' orbitals, made orthogonal by Löwdin's method, and our own script averages over energy, so counts and shares are approximate.", "A shell's centre is the mean energy of the middle 80% of its filled states, over all its element's atoms, and its marks are the means around their 10% and 90% points. Its count includes its share of the bonds, so a formally empty shell has one too.", "Energies are from the valence-band top, and states are counted down to −17 eV. A shell may have gaps between its marks, so its centre is a mean and needn't be a level. Weight in a distant band can pull a mark far out, and the centre too.", "The shares of the highest filled and the lowest empty state are means over any states that are degenerate with them. Those within 0.3 eV can differ, since a flatter band nearby can outweigh that state.", "The rest of the states lies in shells that aren't named, such as most elements' outer s, or in no orbital, as between the atoms. Most metals' empty p shells aren't projected on, so their neighbours' counts and shares take in part of that weight.", "The empty d shell of Ba is projected on for the shares, and not for the counts.", "The d shells of Ba and Sc are wide enough to take in part of the neighbours' states, so their weight in the filled states can be too high.", "These states are calculated without spin–orbit coupling, which would split Ba 5p and Se 4p.", "The remaining notes are on the crystal's structure and ground state.", "The gap in r²SCAN+rVV10 is typically 20 to 30% too narrow, by our tests."], "values": {"filled_shells": {"Ba 5p": {"electrons_per_atom": 6.0, "centre_eV": -12.56, "lower_mark_eV": -13.4, "upper_mark_eV": -11.6}, "Sc 3d": {"electrons_per_atom": 1.6, "centre_eV": null, "lower_mark_eV": null, "upper_mark_eV": -1.1}, "Se 4p": {"electrons_per_atom": 4.9, "centre_eV": -2.15, "lower_mark_eV": -3.6, "upper_mark_eV": -0.9}}, "shares_within_0.3_eV_of_the_valence_band_top_percent": {"Se 4p": 92, "Sc 3d": 5, "Ba 5d": 1, "the rest": 2}, "shares_within_0.3_eV_of_the_conduction_band_bottom_percent": {"Sc 3d": 65, "Ba 5d": 24, "Se 4p": 4, "the rest": 7}, "shares_of_the_highest_filled_state_percent": {"Se 4p": 94, "Sc 3d": 3, "the rest": 2}, "shares_of_the_lowest_empty_state_percent": {"Sc 3d": 63, "Ba 5d": 28, "Se 4p": 2, "the rest": 8}}, "structure": {"cell": {"a": 12.41, "b": 3.99, "c": 14.486}, "sites": [["Ba", "4c", 0.239, 0.25, 0.1679], ["Sc", "4c", 0.0604, 0.25, 0.3923], ["Sc", "4c", 0.0781, 0.25, 0.9015], ["Se", "4c", 0.0834, 0.25, 0.5748], ["Se", "4c", 0.2955, 0.25, 0.85], ["Se", "4c", 0.3797, 0.25, 0.5236], ["Se", "4c", 0.474, 0.25, 0.2837]], "relaxed_in": "r²SCAN+rVV10", "starting_structure": "a calculated one from the Alexandria database"}, "ground_state": {"method": "r²SCAN+rVV10", "program": "our DFT code", "energy_above_hull_meV_per_atom": 0, "magnetic_order": "none"}, "notes_on_the_results": {"notes": ["Part of Sc 3d lies far down, among the s bands, which pull its lower mark down to −8.2 eV, and can pull its centre too, which comes out at −2.41 eV, so neither is given as a value.", "The highest energy at which Ba 5p holds most of the states is −12.30 eV, with no empty range between that and the next filled states."]}, "run_times": {"this_property": ["Our DFT code, r²SCAN+rVV10 single point with density of states, 2 runs (28 atoms, 63 k-points, 280-point k-mesh for the density of states): 2.1 to 2.5 min each on 16 vCPUs (AMD EPYC).", "Of these, the runs added for the analysis of the shells (methods run: r²SCAN+rVV10) used 33 vCPU-minutes.", "Of these, the runs added for the analysis of the band edges (methods run: r²SCAN+rVV10) used 41 vCPU-minutes.", "A calculation may also rest on runs that weren't added for it."]}}